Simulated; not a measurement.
{"formula": "NiTi2Te4", "space_group": "C2/m", "property": "magnetic ordering temperature, exchange couplings and magnons", "method": {"name": "r²SCAN linear response, with a classical Monte Carlo", "program": "The DFT code and UppASD 6.0.2"}, "notes": ["The spins are turned slightly, with all the electrons free to relax, and the energy is mapped on E = −Σ J e·e over pairs of unit vectors, so a positive J favours parallel spins.", "The Curie–Weiss temperature is much rougher than an ordering temperature, and can have the wrong sign where couplings compete.", "A coupling's neighbours are the number of such pairs that an atom of its first site has, on average.", "The values leave out spin–orbit coupling.", "The remaining notes are on the crystal's structure and ground state.", "r²SCAN can give a metal moments that are too large, or that the real one lacks, and can choose the wrong order."], "caution": "Some of these results are doubtful; see the notes after them.", "values": {"curie_temperature_K": 127, "mean_field_temperature_K": 196, "curie_weiss_temperature_K": -238, "model_keeps_the_order": true, "magnon_bandwidth_meV": 278, "mean_spins_with_what_they_induce_μB": {"Ni": 0.78, "Ti": 0.43}, "chief_couplings": [{"pair": "Ni–Ti", "distance_Å": 3.16, "neighbours": 2, "spins": "opposed", "J_meV": -7.26}, {"pair": "Ni–Ti", "distance_Å": 4.94, "neighbours": 4, "spins": "opposed", "J_meV": -4.72}, {"pair": "Ni–Ti", "distance_Å": 5.0, "neighbours": 4, "spins": "opposed", "J_meV": -4.69}, {"pair": "Ni–Ti", "distance_Å": 5.03, "neighbours": 4, "spins": "opposed", "J_meV": -5.8}, {"pair": "Ti–Ti", "distance_Å": 3.69, "neighbours": 2, "spins": "parallel", "J_meV": 4.91}, {"pair": "Ti–Ti", "distance_Å": 3.87, "neighbours": 2, "spins": "parallel", "J_meV": 1.55}, {"pair": "Ti–Ti", "distance_Å": 4.06, "neighbours": 2, "spins": "parallel", "J_meV": -2.5}, {"pair": "Ni–Ni", "distance_Å": 3.87, "neighbours": 2, "spins": "parallel", "J_meV": -0.26}, {"pair": "Ni–Ni", "distance_Å": 7.74, "neighbours": 2, "spins": "parallel", "J_meV": -2.95}, {"pair": "Ni–Ni", "distance_Å": 7.74, "neighbours": 4, "spins": "parallel", "J_meV": -1.79}]}, "structure": {"cell": {"a": 14.19, "b": 3.869, "c": 6.71, "beta": 117.49}, "sites": [["Ni", "2a", 0, 0, 0], ["Ti", "4i", 0.2511, 0, 0.2672], ["Te", "4i", 0.1138, 0, 0.4503], ["Te", "4i", 0.378, 0, 0.0424]], "relaxed_in": "r²SCAN", "starting_structure": "a calculated one from the Alexandria database"}, "ground_state": {"method": "r²SCAN", "program": "dft", "energy_above_hull_meV_per_atom": 92, "magnetic_order": "ferrimagnetic", "kind_of_order_is_decided_in_this_method": null}, "notes_on_the_results": {"notes": ["In this calculation it is a metal.", "All of one atom's couplings add up to: Ni +64.7, Ti +42.3 meV. In such a sum each counts as positive where it favours this order. The model fades them out between 12 and 24 Å, and each sum is of the faded ones, though the chief couplings are given whole. In the model, parallel spins lie 52 meV per spin above this order, with the structure held.", "This order isn't quite stable in the model, but cooling it in UppASD finds nothing that is lower by a thousandth of its energy. But the DFT code, with all the couplings that its k-mesh gives and none faded out, warned that the order is unstable. So it is doubtful that the order holds, though the model keeps it.", "In one direction its order has next to no stiffness, since its layers or chains are hardly coupled or since couplings cancel, and a lone layer or chain of such spins never quite orders. So the Monte Carlo's figure is only an estimate: the temperature at which the order spreads across the finite sample that was simulated, or across one of its layers. Whether and where the real crystal orders would depend on its anisotropy and on quantum fluctuations, which are left out. Couplings that oppose this order cancel 36% of those that favour it. The Monte Carlo's figure is sensitive to errors in that share. In a ferrimagnet the Curie–Weiss temperature describes only the susceptibility far above the transition, and says little about the transition itself.", "The magnons are from linear spin-wave theory without anisotropy, and some spins twist almost freely, at least in one direction, so no stiffness is given for the long waves. The higher magnons would be broadened by the electrons' spin flips. The model holds these small moments at a fixed size, so its magnons may be far off.", "The response is on a k-mesh of 640 points, with a smearing of 0.1 eV.", "Moments this small change their size as they turn, which the model leaves out, so the temperatures may be wrong by a factor of two or more.", "A metal's distant couplings converge slowly. In our test on 142 metals of up to 16 atoms, by the force theorem, a k-mesh 1.5 times as fine, with the couplings faded out by 36 Å, changed the mean-field temperature by a median 1%. It changed those stiffnesses and magnon speeds that we would give as values by a median 3%, and one in ten by over 14%, and it reversed the order's stability against small turns in 9 of the metals.", "The remaining notes are on the crystal's structure and ground state.", "Whether the kind of order is decided isn't given, since it didn't pass our checks."]}, "run_times": {"this_property": ["r²SCAN single point (7 atoms, 96 k-points, spin-polarised, light settings): 22 s on 4 vCPUs (Intel Xeon).", "r²SCAN single point with exchange couplings (7 atoms, 640 k-points, spin-polarised): 7.7 min on 16 vCPUs (Intel Xeon).", "UppASD, classical Heisenberg Monte Carlo temperature scan with the model's ground state and spin waves (3 spins and 1,604 couplings per cell, supercells of some thousands of spins): 15 min on 2 vCPUs (AMD EPYC).", "Together these used 2.6 vCPU-hours."]}}